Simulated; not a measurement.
{"formula": "Hg2Cd3SeS4", "space_group": "I-4m2", "property": "shifts of the vibrations at Γ with pressure", "method": {"name": "harmonic modes at Γ, from force constants by displacements in r²SCAN+rVV10, in cells with 2% less and more volume, with the shape and atoms relaxed", "program": "The DFT code, with our own scripts for the modes and their slopes", "known_error": "In our tests on 14 insulators without moments, half of 62 measured slopes, all under 10 cm⁻¹ per GPa, were met within 0.4, and nine in ten within 1.1."}, "notes": ["A Grüneisen parameter is −d ln ν/d ln V, and a slope is that times the frequency over the bulk modulus, both at zero pressure and 0 K.", "Under 50 cm⁻¹ neither a Grüneisen parameter nor a slope counts as a value, since a small error in the forces can change them much.", "In our tests, two codes' Grüneisen parameters differed by up to 0.15 for lines above 170 cm⁻¹, and mostly by up to 0.4 for those from 90 to 150, and none under 90 was compared. For a line near 90 cm⁻¹ that pressure softens fast, they were −5.9 and −4.4.", "Polar modes are taken at their transverse frequencies.", "The values leave out spin–orbit coupling."], "caution": "Some of these results are doubtful; see the notes after them.", "structure": {"cell": {"a": 4.186, "c": 29.56}, "sites": [["Hg", "4e", 0, 0, 0.1953], ["Cd", "2a", 0, 0, 0], ["Cd", "4e", 0, 0, 0.4029], ["Se", "2c", 0, 0.5, 0.25], ["S", "4f", 0, 0.5, 0.0486], ["S", "4f", 0, 0.5, 0.6455]], "relaxed_in": "r²SCAN+rVV10", "starting_structure": "a calculated one, made by putting other elements into a structure from the Materials Project or the Crystallography Open Database and relaxing it with the learned potential PET-OMat"}, "values": {"highest_mode_slope_cm-1_per_GPa": 5.8, "highest_mode_gruneisen_parameter": 1.23, "least_gruneisen_parameter_of_modes_from_50_cm-1": -2.5, "modes": [{"frequency_cm-1": 9, "symmetry": "E", "allowed_in": "Raman and infrared", "gruneisen_parameter": null, "slope_cm-1_per_GPa": null, "kinetic_energy_and_motion": "Hg 87%"}, {"frequency_cm-1": 30, "symmetry": "E", "allowed_in": "Raman and infrared", "gruneisen_parameter": null, "slope_cm-1_per_GPa": null, "kinetic_energy_and_motion": "Hg 43%, Cd 43%"}, {"frequency_cm-1": 42, "symmetry": "E", "allowed_in": "Raman and infrared", "gruneisen_parameter": null, "slope_cm-1_per_GPa": null, "kinetic_energy_and_motion": "Cd 83%, S 16%"}, {"frequency_cm-1": 50, "symmetry": "E", "allowed_in": "Raman and infrared", "gruneisen_parameter": null, "slope_cm-1_per_GPa": null, "kinetic_energy_and_motion": "Cd 86%"}, {"frequency_cm-1": 70, "symmetry": "B2", "allowed_in": "Raman and infrared", "gruneisen_parameter": 1.4, "slope_cm-1_per_GPa": 1.6, "kinetic_energy_and_motion": "Cd 46%, Hg 37%"}, {"frequency_cm-1": 74, "symmetry": "A1", "allowed_in": "Raman", "gruneisen_parameter": 1.4, "slope_cm-1_per_GPa": 1.7, "kinetic_energy_and_motion": "Hg 57%, Cd 32%"}, {"frequency_cm-1": 112, "symmetry": "A1", "allowed_in": "Raman", "gruneisen_parameter": 1.2, "slope_cm-1_per_GPa": 2.3, "kinetic_energy_and_motion": "Cd 54%, Hg 40%"}, {"frequency_cm-1": 134, "symmetry": "B2", "allowed_in": "Raman and infrared", "gruneisen_parameter": 1.2, "slope_cm-1_per_GPa": 2.5, "kinetic_energy_and_motion": "Cd 92%"}, {"frequency_cm-1": 143, "symmetry": "E", "allowed_in": "Raman and infrared", "gruneisen_parameter": 2.1, "slope_cm-1_per_GPa": 4.9, "kinetic_energy_and_motion": "Se 75%, Hg 18%"}, {"frequency_cm-1": 167, "symmetry": "B2", "allowed_in": "Raman and infrared", "gruneisen_parameter": 1.8, "slope_cm-1_per_GPa": 5.0, "kinetic_energy_and_motion": "Se 74%, Hg 16%"}, {"frequency_cm-1": 218, "symmetry": "E", "allowed_in": "Raman and infrared", "gruneisen_parameter": 1.98, "slope_cm-1_per_GPa": 7.1, "kinetic_energy_and_motion": "S 85%; stretches Hg–S"}, {"frequency_cm-1": 236, "symmetry": "B2", "allowed_in": "Raman and infrared", "gruneisen_parameter": 1.62, "slope_cm-1_per_GPa": 6.2, "kinetic_energy_and_motion": "S 73%, Cd 16%; stretches Cd–S"}, {"frequency_cm-1": 243, "symmetry": "E", "allowed_in": "Raman and infrared", "gruneisen_parameter": 1.85, "slope_cm-1_per_GPa": 7.4, "kinetic_energy_and_motion": "S 82%, Cd 18%; stretches Cd–S"}, {"frequency_cm-1": 260, "symmetry": "E", "allowed_in": "Raman and infrared", "gruneisen_parameter": 1.81, "slope_cm-1_per_GPa": 7.7, "kinetic_energy_and_motion": "S 84%; stretches Cd–S"}, {"frequency_cm-1": 273, "symmetry": "E", "allowed_in": "Raman and infrared", "gruneisen_parameter": 1.77, "slope_cm-1_per_GPa": 7.9, "kinetic_energy_and_motion": "S 87%; stretches Cd–S"}, {"frequency_cm-1": 275, "symmetry": "A1", "allowed_in": "Raman", "gruneisen_parameter": 1.3, "slope_cm-1_per_GPa": 5.9, "kinetic_energy_and_motion": "S 92%; stretches Cd–S and Hg–S"}, {"frequency_cm-1": 282, "symmetry": "B2", "allowed_in": "Raman and infrared", "gruneisen_parameter": 1.25, "slope_cm-1_per_GPa": 5.8, "kinetic_energy_and_motion": "S 91%; stretches Cd–S"}, {"frequency_cm-1": 287, "symmetry": "A1", "allowed_in": "Raman", "gruneisen_parameter": 1.23, "slope_cm-1_per_GPa": 5.8, "kinetic_energy_and_motion": "S 92%; stretches Cd–S"}], "bulk_modulus_GPa": 61, "percent_change_of_axes_for_1_percent_of_volume": {"a": 0.33, "c": 0.34}}, "ground_state": {"method": "r²SCAN+rVV10", "program": "dft", "energy_above_hull_meV_per_atom": 20, "magnetic_order": "none"}, "notes_on_the_results": {"notes": ["The line at 9 cm⁻¹ would turn imaginary within the range of volume, so its slope holds only close to the relaxed crystal.", "The lowest frequency is too near zero to tell whether the crystal would distort, since for such a vibration a real one under 20 cm⁻¹ can't be told from an imaginary one.", "Its harmonic spectrum, by frozen waves, leaves it unsettled whether any mode is imaginary.", "The remaining notes are on the crystal's structure and ground state.", "In r²SCAN+rVV10, a gap as narrow as this crystal's is often half the real one, or less."]}, "run_times": {"this_property": ["r²SCAN+rVV10 relaxation in a fixed cell, 5 runs (10 atoms, 243 k-points): from 12 s (2 steps) to 15 s (1 step) on 16 vCPUs (AMD EPYC), summing to 67 s.", "r²SCAN+rVV10 finite-difference Γ-point phonons with their ground state, 4 runs (10 atoms): from 2.2 min (243 k-points) to 5.2 min (675 k-points) on 16 vCPUs (AMD EPYC), summing to 17 min.", "Together these used 4.9 vCPU-hours."]}}